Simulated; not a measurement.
{"property": "XPS core-level shifts at a defect", "host": "wurtzite GaN", "formula": "GaN", "space_group": "P6_3mc", "defect": "Ga on a site of N", "symbol": "Ga_N(+4)", "charge": 4, "series": ["Core-level shifts of the host's atoms around native defects in wurtzite GaN"], "method": "Every value is calculated by DFT, and not measured, in the plane-wave PAW program VASP 6.6.1. The cell has 156 sites, on a lattice from r²SCAN in our DFT code, with one mean-value k-point, a cutoff of 410 eV, a finer grid for the density than usual and the PAW files Ga_d_GW and N. The start is the lowest state of this charge in an earlier search of many sites, shapes and spins, in r²SCAN and HSE06. Its relaxation is in the meta-GGA r²SCAN, as a closed shell. That state's bonds, charges and core levels are used to choose at most three atoms, within 5.5 Å of the defect. On that structure, r²SCAN, the screened hybrid HSE06 and the GGA PBEsol give each one's binding energy as the difference of two total energies (ΔSCF), without and with a whole core hole. Its electron leaves the cell, the valence electrons relax, and the atoms and the other core electrons are held. The hole has no spin, and there is no spin–orbit coupling. Such an energy holds a constant of the PAW file, so only its shift is given, from a reference in the same supercell. Our own code aligns each cell with the perfect one by its far atoms' core levels, and takes out the potential of a charged defect's images, as Kumagai and Oba's point charges (Phys. Rev. B 89, 195205) in the crystal's calculated static permittivity. Bader charges are from critic2, with the smooth valence density summed in the whole density's basins, so they can differ from all-electron ones. The warm-ups start from neutral atoms' density, which in a charged cell draws a harmless warning from VASP's mixer (BRMIX).", "definitions": "A positive shift is to a higher binding energy. It's that between two peaks of one sample, with one Fermi level, in the limit of few defects. A defect that moves the Fermi level also moves all the peaks together, which isn't counted. A charged defect's own potential is counted, with no screening by free carriers or by a nearby defect of the other sign. The initial-state part is from the Kohn–Sham core level in the ground state, and the screening part is the rest, which is negative where the electrons screen the hole better than at the reference. The final state is the one that an SCF with a closed shell reached, and there are no satellites, widths or intensities. Few atoms lie beside a dilute defect, so a shift doesn't show that its peak could be seen. A small v is a vacancy.", "lab_check": "This method missed its lab check, whose mark was a mean miss of 25%. On 36 shifts of a host's atom with one or two known bonds changed, r²SCAN's mean miss was 0.63 eV, or 56% of the measured shifts' mean size (59% in HSE06 and 52% in PBEsol). Of the 34 that were measured at 0.3 eV or more, it gave 33 the right sign and 1 almost no shift, but it gave the smaller shift of Si–H in silicon the wrong sign. All are lines of O, C, Si, Ge or As, so no metal's line was checked, and none was measured at a lone defect in a bulk crystal. They are of the same bond at a surface, at an interface or in a film, where its strain, screening and charge differ. Our shift was too large in 13 of the 14 where our defect was charged (mostly O–H), and too small in 15 of the 22 where it was neutral. On 6 shifts between two forms of a guest, mostly in heavily doped or implanted samples, r²SCAN's mean miss was 2.55 eV (89%), with every sign right. Most of that miss is from two shifts in SiO₂ between forms of opposite charge, which it made about 2.5 times too large.", "known_error": "In our tests in r²SCAN, a cell about twice as large moved 35 shifts at 16 charged defects by a mean 0.02 eV (1.5% of their mean size) and at most 0.08, and 12 shifts at 6 neutral ones by a mean 0.04 eV (6%) and at most 0.15, at a deep defect in silicon. A cutoff of 600 eV with harder PAW files for the light elements moved 20 shifts by a mean 0.01 eV (0.7%). Like atoms' core levels in the perfect cells differ by up to 0.04 eV, and mostly by under 0.01, so a shift of under 0.1 eV means little. Searching 47 defects again, with three times the random moves, found a state that was over 0.1 eV lower at 5 of their 154 stable charges (3%), all in oxides.", "lines": [{"line": "Ga 2p", "atom": "Ga1", "which": "part of the defect itself, on no site of Ga's own or sharing one", "neighbours_in_r²SCAN": "4 N at 2.12 to 2.70 Å and 3 Ga at 2.43 to 2.52 Å", "Bader_charge_in_r²SCAN_e": 0.61, "against": "the line of Ga in the perfect crystal", "shift_eV": {"r²SCAN": 3.0, "HSE06": 3.19, "PBEsol": 2.84}, "agreement_between_methods": "The three methods agree on the sign. They span 0.35 eV, or 12% of their mean size.", "parts_in_r²SCAN_eV": {"initial_state": 3.54, "screening": -0.54}, "alignment_and_images_included_in_r²SCAN_eV": 1.34, "reference_sites_in_r²SCAN": [{"neighbours": "4 N at 1.95 Å", "Bader_charge_e": 1.61}]}, {"line": "N 1s", "atom": "N2", "which": "the N whose bonds the defect changes most, or one of several such, which is on or near a site of its own, 2.1 Å from the nearest part of the defect", "neighbours_in_r²SCAN": "5 Ga at 1.97 to 2.13 Å", "Bader_charge_in_r²SCAN_e": -1.6, "against": "the line of N in the perfect crystal", "shift_eV": {"r²SCAN": 2.04, "HSE06": 2.12, "PBEsol": 1.96}, "agreement_between_methods": "The three methods agree on the sign. They span 0.16 eV, or 8% of their mean size.", "parts_in_r²SCAN_eV": {"initial_state": 2.4, "screening": -0.36}, "alignment_and_images_included_in_r²SCAN_eV": 1.3, "reference_sites_in_r²SCAN": [{"neighbours": "4 Ga at 1.95 Å", "Bader_charge_e": -1.61}]}], "structure_in_r²SCAN": {"shape": "One Ga lies between the sites, with 4 N at 2.12 to 2.70 Å and 3 Ga at 2.43 to 2.52 Å. A 4-fold site of N is empty, 1.34 Å from the Ga.", "largest_force_eV_per_Å": 0.03, "triplet_above_the_closed_shell_at_this_structure_and_k_point_eV": 2.14, "nearest_and_most_shifted_atoms": {"columns": "atom, x, y and z (Å from the defect's middle), Bader charge (e), and initial-state shift (eV; Ga 2p and N 1s) from its own site in the perfect crystal, or for one of the defect's own atoms from its reference", "rows": ["Ga1 0.000 0.627 -0.231 +0.61 +3.54", "N2 1.508 2.059 0.195 -1.60 +2.40", "N3 -1.510 2.065 0.195 -1.61 +2.39", "Ga4 -0.003 -2.714 0.946 +1.50 +2.18", "Ga5 2.014 0.381 1.108 +1.43 +2.58", "Ga6 -2.017 0.381 1.101 +1.43 +2.57", "Ga7 0.000 -0.716 -2.364 +1.50 +2.35", "N8 -1.604 0.316 -2.374 -1.58 +1.93", "N9 1.605 0.314 -2.376 -1.58 +1.93", "Ga10 -1.630 2.203 -1.832 +1.61 +1.69", "Ga11 1.636 2.198 -1.832 +1.61 +1.69", "Ga12 0.001 3.153 0.957 +1.62 +1.74", "N13 -0.002 -2.448 2.815 -1.58 +1.60", "N14 1.603 -3.365 0.218 -1.58 +1.57", "N15 -1.607 -3.369 0.213 -1.58 +1.59", "N16 0.004 3.064 -2.375 -1.60 +1.41"]}, "primitive_cell_Å": ["3.1839 0.0000 0.0000", "-1.5920 2.7574 0.0000", "0.0000 0.0000 5.1846"], "supercell_matrix": [[3, -1, 1], [-2, -3, 2], [1, -2, -2]], "nearest_image_Å": 12.6}, "run_times": ["r²SCAN relaxation in VASP, with core levels and a triplet's single point (156 atoms): 1,763 s on 16 vCPUs (AMD EPYC).", "r²SCAN relaxation of the perfect cell in VASP, with core levels (156 atoms): 701 s on 16 vCPUs (AMD EPYC).", "r²SCAN single point in VASP, and its Bader charges in critic2, 2 runs (156 atoms): 605 to 643 s each on 16 vCPUs (AMD EPYC, Intel Xeon).", "r²SCAN single points without a core hole and with each, in VASP, from a semilocal warm-up, 3 runs (156 atoms): 970 to 1,343 s each on 16 vCPUs (AMD EPYC).", "HSE06 single point without a core hole, in VASP, from a semilocal warm-up, 2 runs (156 atoms): 2,715 to 3,015 s each on 16 vCPUs (AMD EPYC).", "HSE06 single point with a core hole, in VASP, from a semilocal warm-up, 4 runs (156 atoms): 1,786 to 2,567 s each on 16 vCPUs (AMD EPYC, Intel Xeon).", "PBEsol single points without a core hole and with each, in VASP, from a semilocal warm-up, 3 runs (156 atoms): 486 to 920 s each on 16 vCPUs (AMD EPYC).", "PBEsol single point without a core hole, in VASP, from a semilocal warm-up (156 atoms): 181 s on 16 vCPUs (Intel Xeon)."]}